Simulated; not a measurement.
{"formula": "Ti2WSn", "space_group": "P4/mmm", "property": "electric field gradients and quadrupole couplings", "method": {"name": "r²SCAN", "program": "dft", "known_error": "In our tests on 74 crystals, 83 quadrupole couplings of various elements lay typically 10% from the measured ones, and within 25% four times in five, though small ones can be far off."}, "notes": ["The gradients are for atoms at rest. Vzz is the tensor's principal value of largest size. A coupling is the size of eQVzz/h, for the isotope's tabulated quadrupole moment Q (Stone, IAEA, INDC(NDS)-0833, 2021).", "Spin–orbit coupling is left out, which can move the gradients at and beside W and Sn. In our tests it moved some heavy elements' by next to nothing, and Bi's in Bi₂Se₃ by over half.", "We haven't compared a gradient at W with measurement, so the known error doesn't cover it."], "caution": "Some of these results are doubtful; see the notes after them.", "values": {"sites": {"Ti": {"Vzz_1e21_V_per_m2": -6.74, "asymmetry": 0.38, "Vzz_axis": "at right angles to c", "isotope": "49Ti", "quadrupole_coupling_size_MHz": 40.3, "highest_NQR_line_MHz": 8.5}, "W": {"Vzz_1e21_V_per_m2": -16.8, "asymmetry": 0.0}, "Sn": {"Vzz_1e21_V_per_m2": 3.06, "asymmetry": 0.0}}}, "structure": {"cell": {"a": 4.426, "c": 3.48}, "sites": [["Ti", "2e", 0, 0.5, 0.5], ["W", "1a", 0, 0, 0], ["Sn", "1c", 0.5, 0.5, 0]], "relaxed_in": "r²SCAN", "starting_structure": "a calculated one from the Alexandria database"}, "ground_state": {"method": "r²SCAN", "program": "dft", "energy_above_hull_meV_per_atom": 73, "magnetic_order": "none"}, "notes_on_the_results": {"notes": ["At W and Sn, a coarser mesh of k-points may change the gradient by up to a quarter, or by 0.04 × 10²¹ V/m² where it is small."]}, "run_times": {"this_property": ["r²SCAN single point with electric field gradients (4 atoms, 14,256 k-points): 13 s on 16 vCPUs (AMD EPYC).", "r²SCAN single point with electric field gradients (4 atoms, 5,408 k-points): 30 s on 4 vCPUs (Intel Xeon).", "Together these used 5.5 vCPU-minutes."]}}